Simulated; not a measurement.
{"formula": "AgZn15", "space_group": "P-6m2", "property": "optical response and colour of a metal", "method": {"name": "r²SCAN", "program": "dft", "known_error": "In our tests on 21 metals, its reflectance near 633 nm missed the measured one by 4 percentage points in the median, but by 19 to 28 in copper, TiN and AuAl₂, and in an earlier test by 38 in VN."}, "notes": ["The spectrum is that of independent particles, without local fields or spin–orbit coupling. The free electrons' damping isn't calculated, but taken as 0.1 eV. The transitions between bands are smeared by 0.1 eV, and their lifetimes, which would smooth peaks and dips, are left out.", "A reflectance is a flat surface's at normal incidence, and the colour is that of its mirror reflection in daylight. They and ε are means over polarisations. The film is free-standing and has that mean ε, and the sunlight is AM1.5G. The sphere is far smaller than the wavelength, and a value for a range is a mean over photon energy.", "The lowest plasmon is taken as the first energy at which ε₁ rises through zero with an ε₂ under 2, or under 5 if that zero is sharp. The strongest peak of energy loss can lie far higher. Over 8 eV ε₁ often grazes zero, so the plasmon can be many eV wide, and another zero could have counted. Its energy hasn't been tested against measurement."], "values": {"unscreened_plasma_energy_of_free_electrons_eV": 7.31, "least_unscreened_plasma_energy_over_polarisations_eV": 6.97, "polarisation_of_plasmon_and_onset": "along c", "lowest_plasmon_eV": 11.8, "interband_onset_eV": null, "reflectance_percent": {"450 nm": 83, "550 nm": 78, "633 nm": 75, "650 nm": 75}, "permittivity_at_633_nm": {"ε1": -21, "ε2": 50}, "interband_ε2": {"0.5 eV": 108, "0.75 eV": 34, "1 eV": 16, "1.25 eV": 22, "1.5 eV": 54, "2 eV": 48, "3 eV": 13, "5 eV": 1.7}, "plasmonic_quality_−ε1/ε2_at_633_nm": 0.41, "colour_CIELAB": {"L*": 91, "a*": 0, "b*": -4, "C*": 4}, "sunlight_absorbed_by_an_opaque_piece_percent": 22, "daylight_through_a_10_nm_film_percent": 7, "width_of_hyperbolic_range_eV": 0.0, "absorption_of_a_small_sphere_in_water_um2_per_um3": {"400 to 700 nm": 4.8, "700 to 1350 nm": 2.8}, "mean_interband_ε2_from_800_to_2500_nm": 37}, "structure": {"cell": {"a": 5.44, "c": 8.899}, "sites": [["Ag", "1a", 0, 0, 0], ["Zn", "1b", 0, 0, 0.5], ["Zn", "2h", "1/3", "2/3", 0.2506], ["Zn", "3j", 0.5001, 0.4999, 0], ["Zn", "3k", 0.4993, 0.5007, 0.5], ["Zn", "6n", 0.8318, 0.1682, 0.2532]], "relaxed_in": "r²SCAN", "starting_structure": "a calculated one from the Alexandria database"}, "ground_state": {"method": "r²SCAN", "program": "dft", "energy_above_hull_meV_per_atom": 5, "magnetic_order": "none"}, "notes_on_the_results": {"notes": ["The free electrons' plasma energy is 7.31 eV (7.0 across c and 7.9 along c). The plasmon is given for light polarised along c, where the crystal conducts best. With the transitions between bands, the lowest plasmon lies at 11.80 eV, where that polarisation's ε₁ rises through zero and ε₂, with the free electrons' part, is 1.0.", "Up to 8 eV, the mean ε₂ of the transitions between bands has a local peak of 55 at 1.6 eV. For light polarised along c, the ε₂ of the transitions between bands is already over 1 at 0.3 eV, the lowest energy that is looked at, so no onset is given. A clear window, in which it stays under 1 just above the plasmon, is looked for only where the plasmon lies under 5 eV.", "At 633 nm, depending on the polarisation, it reflects 73% across c and 79% along c, a contrast of 6 points.", "Between 0.5 and 5 eV, a small sphere of it in water absorbs with its most prominent peak at 1.14 eV, where its cross-section for each volume is 6.0 μm² per μm³ and ε is −3.3 + 14i for the polarisation that absorbs most. By 5 eV that cross-section has risen further, to 60. The sphere's plasmon needs ε₁ near −3.5 and a small ε₂.", "From 1.16 eV to 1.65 eV, ε₁ is negative for one polarisation and positive for another. But to count as hyperbolic it has to be larger in size than ε₂ in both, and no such range is 0.05 eV wide. Within that stretch it comes nearest at 1.28 eV, where ε is 21 + 27i across c and −38 + 31i along c."]}, "run_times": {"this_property": ["r²SCAN single point with independent-particle optics (16 atoms, 320 k-points, 173 bands, k·p interpolation between the k-points): 4.0 min on 4 vCPUs (Intel Xeon)."]}}